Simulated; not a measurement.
{"material": "amorphous Sc₀.₈Y₀.₂O₁.₅ on Si", "family": "amorphous insulators on silicon, germanium and other cubic channels", "design": {"channel": "Si", "host": "Sc", "guest": "Y", "share": 0.2, "nitrogen": 0}, "what": "one cell of amorphous Sc₀.₈Y₀.₂O₁.₅", "formula": "Sc32Y8O60", "method": "Quenched from the melt with the learned potential PET-MAD, which also gave the vibrations, and relaxed with its cell in r²SCAN (our DFT code). The gap with vibrations is from one snapshot, so its difference from the gap at rest is noisy. A gap is at Γ. It passes over one filled level for every 20 anions, and up to as many empty ones that are spread over fewer than ten atoms. The optical permittivity is from r²SCAN in VASP.", "check_against_measurements": {"summary": "This method failed its check, against internal photoemission from one group on 12 channels and photoemission from seven groups on silicon. Between channels, a change in the insulator's conduction edge over the channel's valence edge was 0.68 eV off (root mean square), where 0.5 was allowed and predicting no change gives 0.70. A change of insulator was 0.69 eV off for electrons, against 0.64, and 0.87 for holes, against 0.92. Without silica, both were about twice as far off as predicting no change. Against internal photoemission, the conduction edges of insulators other than silica lay 0.5 eV too low on silicon, on average, and 0.5 eV too high on germanium. Barriers for holes were 0.7 eV too high on average, and Al₂O₃'s and HfO₂'s on silicon 0.9 to 2.3 eV too high. Nine of the alloy channels weren't compared, SiGe among them. The channel's gap, which the barrier for electrons subtracts, is unchecked, as are the density, the permittivity and the bonds.", "properties": {}}, "caveats": ["By our own rule, a cell is partly crystallised if its cations' strongest Bragg peak is over half a perfect crystal's. Glassy ones have 0.15 to 0.4 of it, and some lie between.", "The hybrid's gaps of these glasses can miss those of real films by about 2 eV either way. Silica's is 9.9 eV against a measured 8.9 (Afanas'ev and Stesmans, 2000)."], "quench_ps": 14.1, "partly_crystallised": false, "gap_ev": {"r2scan": 4.398, "hse06": 5.515, "dielectric_dependent_pbe0": 6.259, "dielectric_dependent_pbe0_with_vibrations": 6.122}, "cations": {"Sc": {"anions_around": 5.781, "median_bond_angstrom": 2.097}, "Y": {"anions_around": 6.375, "median_bond_angstrom": 2.288}}, "largest_force_left_ev_angstrom": 0.039, "structure_from_learned_potential": {"lattice_angstrom": [[10.961, 0.0, 0.0], [0.0, 10.961, 0.0], [0.0, 0.0, 10.961]], "sites_fractional": [["O", 0.2567, 0.5154, 0.4394], ["Sc", 0.3502, 0.9001, 0.7552], ["O", 0.0593, 0.5428, 0.6077], ["O", 0.2659, 0.4744, 0.1526], ["Sc", 0.6149, 0.5717, 0.0953], ["Sc", 0.3878, 0.5643, 0.2781], ["O", 0.2748, 0.1816, 0.8316], ["Sc", 0.0938, 0.4338, 0.4571], ["O", 0.5125, 0.4357, 0.1838], ["O", 0.5564, 0.3782, 0.6716], ["Sc", 0.8617, 0.214, 0.7855], ["O", 0.9581, 0.4232, 0.1389], ["Y", 0.8346, 0.4632, 0.3191], ["O", 0.8277, 0.2457, 0.6043], ["O", 0.7014, 0.4273, 0.9975], ["Sc", 0.6735, 0.2332, 0.0182], ["Sc", 0.8771, 0.0129, 0.9981], ["Sc", 0.3467, 0.6212, 0.8356], ["O", 0.2718, 0.9333, 0.1047], ["Sc", 0.6438, 0.0235, 0.805], ["O", 0.6791, 0.3424, 0.4346], ["O", 0.7416, 0.2343, 0.2024], ["Y", 0.9406, 0.2294, 0.1872], ["Sc", 0.3815, 0.3385, 0.0851], ["O", 0.5681, 0.8684, 0.3321], ["O", 0.461, 0.0394, 0.8557], ["O", 0.2634, 0.1874, 0.0924], ["O", 0.3429, 0.7324, 0.6804], ["O", 0.8699, 0.2278, 0.9809], ["Y", 0.6574, 0.7014, 0.3813], ["Y", 0.7807, 0.708, 0.8228], ["O", 0.066, 0.0298, 0.5637], ["Sc", 0.4591, 0.2175, 0.7643], ["O", 0.0636, 0.6941, 0.1349], ["O", 0.9081, 0.6047, 0.96], ["O", 0.7494, 0.6145, 0.2219], ["O", 0.7049, 0.7284, 0.0169], ["O", 0.4872, 0.6863, 0.168], ["O", 0.0436, 0.1148, 0.3226], ["Sc", 0.4173, 0.115, 0.4727], ["Sc", 0.2276, 0.635, 0.5827], ["Sc", 0.118, 0.7089, 0.3098], ["Sc", 0.9717, 0.1786, 0.4891], ["O", 0.5714, 0.0953, 0.6327], ["O", 0.5131, 0.5951, 0.9214], ["O", 0.3554, 0.232, 0.6104], ["Sc", 0.692, 0.1588, 0.5091], ["O", 0.9504, 0.8523, 0.9464], ["Sc", 0.9214, 0.9411, 0.338], ["Sc", 0.1971, 0.1449, 0.671], ["O", 0.7866, 0.5616, 0.4944], ["O", 0.4526, 0.3377, 0.9171], ["O", 0.2963, 0.7266, 0.314], ["O", 0.4096, 0.2865, 0.3832], ["O", 0.1768, 0.9182, 0.8077], ["O", 0.0959, 0.8906, 0.3016], ["O", 0.1901, 0.6216, 0.9247], ["Sc", 0.5688, 0.2875, 0.2922], ["Sc", 0.1772, 0.05, 0.2104], ["O", 0.7137, 0.543, 0.7465], ["O", 0.5754, 0.1171, 0.3717], ["O", 0.6962, 0.0471, 0.0057], ["Sc", 0.096, 0.4195, 0.7417], ["O", 0.8274, 0.0691, 0.4281], ["O", 0.3134, 0.0112, 0.3466], ["Y", 0.6527, 0.0141, 0.2126], ["O", 0.9019, 0.7689, 0.6801], ["Sc", 0.5922, 0.4441, 0.8442], ["Y", 0.4154, 0.4163, 0.5349], ["O", 0.5069, 0.9307, 0.1003], ["Y", 0.1616, 0.8131, 0.9826], ["O", 0.0043, 0.5725, 0.3698], ["O", 0.3634, 0.7966, 0.9116], ["O", 0.8408, 0.9282, 0.1734], ["Sc", 0.8756, 0.7278, 0.0918], ["O", 0.0396, 0.1462, 0.7893], ["O", 0.8299, 0.0258, 0.8001], ["Sc", 0.8867, 0.4259, 0.9605], ["O", 0.8507, 0.7911, 0.4082], ["Sc", 0.4092, 0.8508, 0.2407], ["O", 0.1012, 0.379, 0.9335], ["O", 0.6201, 0.8422, 0.814], ["O", 0.3094, 0.9991, 0.5953], ["O", 0.1168, 0.7642, 0.5069], ["O", 0.1044, 0.2948, 0.5905], ["Sc", 0.537, 0.7957, 0.9723], ["Sc", 0.1166, 0.5214, 0.0612], ["Sc", 0.9343, 0.6769, 0.5274], ["Sc", 0.3986, 0.0617, 0.0286], ["O", 0.5109, 0.1887, 0.1201], ["Sc", 0.7355, 0.4242, 0.6073], ["O", 0.9138, 0.3932, 0.7782], ["O", 0.2818, 0.4954, 0.7032], ["O", 0.6631, 0.2263, 0.8307], ["O", 0.9644, 0.3269, 0.3791], ["Y", 0.994, 0.9338, 0.7336], ["Sc", 0.1336, 0.1971, 0.9437], ["O", 0.0413, 0.0842, 0.0722], ["Sc", 0.1908, 0.9304, 0.468], ["O", 0.5069, 0.5689, 0.4204]]}, "structure_after_r2scan": {"lattice_angstrom": [[10.927, -0.159, 0.101], [-0.159, 11.082, 0.028], [0.101, 0.028, 10.872]], "sites_fractional": [["O", 0.2636, 0.5046, 0.4345], ["Sc", 0.3526, 0.9035, 0.7524], ["O", 0.0675, 0.5437, 0.6052], ["O", 0.2659, 0.471, 0.1504], ["Sc", 0.6134, 0.5722, 0.0982], ["Sc", 0.3841, 0.5625, 0.2786], ["O", 0.277, 0.1808, 0.8297], ["Sc", 0.0958, 0.4332, 0.4543], ["O", 0.5116, 0.4369, 0.1892], ["O", 0.5587, 0.3754, 0.6752], ["Sc", 0.8638, 0.2139, 0.7871], ["O", 0.9565, 0.4278, 0.136], ["Y", 0.8365, 0.4657, 0.3202], ["O", 0.8298, 0.2455, 0.6041], ["O", 0.6974, 0.4284, 0.9988], ["Sc", 0.6724, 0.2335, 0.0172], ["Sc", 0.8758, 0.0119, 0.9995], ["Sc", 0.3463, 0.6266, 0.8284], ["O", 0.265, 0.9327, 0.1019], ["Sc", 0.6441, 0.0225, 0.8084], ["O", 0.678, 0.343, 0.4378], ["O", 0.7417, 0.2332, 0.2031], ["Y", 0.9399, 0.234, 0.1845], ["Sc", 0.3823, 0.3352, 0.0907], ["O", 0.5686, 0.8623, 0.3327], ["O", 0.4598, 0.0393, 0.8578], ["O", 0.2633, 0.1854, 0.0931], ["O", 0.3455, 0.7388, 0.6732], ["O", 0.8683, 0.2339, 0.9804], ["Y", 0.6615, 0.7019, 0.3895], ["Y", 0.775, 0.7103, 0.825], ["O", 0.0664, 0.0317, 0.5619], ["Sc", 0.4637, 0.214, 0.7632], ["O", 0.0621, 0.6938, 0.1315], ["O", 0.8998, 0.6086, 0.9591], ["O", 0.7477, 0.6146, 0.2247], ["O", 0.7011, 0.731, 0.0214], ["O", 0.479, 0.6865, 0.1612], ["O", 0.0395, 0.1172, 0.3196], ["Sc", 0.4147, 0.1152, 0.4677], ["Sc", 0.2392, 0.6363, 0.5687], ["Sc", 0.1108, 0.7156, 0.3072], ["Sc", 0.9725, 0.179, 0.488], ["O", 0.5719, 0.0927, 0.6374], ["O", 0.5094, 0.5956, 0.9195], ["O", 0.3598, 0.2311, 0.6093], ["Sc", 0.6918, 0.1595, 0.5114], ["O", 0.948, 0.8537, 0.9461], ["Sc", 0.9185, 0.9435, 0.3397], ["Sc", 0.1985, 0.1459, 0.6698], ["O", 0.7902, 0.5593, 0.4982], ["O", 0.4577, 0.3284, 0.9225], ["O", 0.291, 0.7221, 0.3215], ["O", 0.4095, 0.2823, 0.3796], ["O", 0.1773, 0.9198, 0.8047], ["O", 0.0932, 0.895, 0.3042], ["O", 0.1864, 0.6205, 0.917], ["Sc", 0.5719, 0.2865, 0.2919], ["Sc", 0.1733, 0.0498, 0.2086], ["O", 0.7176, 0.5413, 0.7505], ["O", 0.5757, 0.1164, 0.3735], ["O", 0.6949, 0.0485, 0.0075], ["Sc", 0.1014, 0.4216, 0.7389], ["O", 0.825, 0.0663, 0.4337], ["O", 0.3135, 0.0084, 0.3436], ["Y", 0.6505, 0.0141, 0.2137], ["O", 0.9001, 0.7702, 0.6804], ["Sc", 0.5872, 0.4474, 0.847], ["Y", 0.4201, 0.4127, 0.5342], ["O", 0.5021, 0.9309, 0.1031], ["Y", 0.1601, 0.8109, 0.9774], ["O", 0.0085, 0.5713, 0.3694], ["O", 0.361, 0.7965, 0.9088], ["O", 0.8371, 0.9305, 0.1755], ["Sc", 0.8728, 0.7282, 0.0924], ["O", 0.0408, 0.1474, 0.7902], ["O", 0.8306, 0.0257, 0.8022], ["Sc", 0.8829, 0.4309, 0.957], ["O", 0.8607, 0.7854, 0.4069], ["Sc", 0.4078, 0.8478, 0.2453], ["O", 0.1039, 0.3796, 0.9309], ["O", 0.6176, 0.8424, 0.8175], ["O", 0.3088, 0.0011, 0.5943], ["O", 0.1193, 0.7626, 0.5084], ["O", 0.1076, 0.2965, 0.5892], ["Sc", 0.531, 0.7927, 0.979], ["Sc", 0.1187, 0.5197, 0.0599], ["Sc", 0.9402, 0.674, 0.5327], ["Sc", 0.3972, 0.0611, 0.0314], ["O", 0.5108, 0.188, 0.1246], ["Sc", 0.7414, 0.4209, 0.6138], ["O", 0.916, 0.3943, 0.7745], ["O", 0.2904, 0.4998, 0.6956], ["O", 0.6677, 0.2218, 0.83], ["O", 0.9635, 0.3274, 0.3769], ["Y", 0.9931, 0.9344, 0.7354], ["Sc", 0.1352, 0.1995, 0.9423], ["O", 0.0375, 0.0878, 0.0703], ["Sc", 0.1896, 0.9294, 0.4704], ["O", 0.5068, 0.5717, 0.4205]]}, "run_times": ["r²SCAN and HSE06 on the channel's crystal in our DFT code (8 atoms): 26 s on 16 vCPUs (Intel Xeon).", "melt, quench and vibrations of the glass with PET-MAD, 6 runs (100 atoms): 1,062 to 2,041 s each on 4 vCPUs (AMD EPYC, Intel Xeon).", "r²SCAN relaxation of the glass in our DFT code, 6 runs (100 atoms): 71 to 405 s each on 16 vCPUs (AMD EPYC, Intel Xeon).", "levels of the glass in our DFT code, once with HSE06 and twice with dielectric-dependent PBE0, 6 runs (100 atoms): 217 to 459 s each on 16 vCPUs (AMD EPYC, Intel Xeon).", "melt and quench of the insulator on the channel with PET-MAD, 10 runs (219 atoms): 789 to 1,139 s each on 16 vCPUs (AMD EPYC).", "r²SCAN relaxation of the stack in our DFT code, 10 runs (219 atoms): 99 to 180 s each on 16 vCPUs (AMD EPYC, Intel Xeon)."]}